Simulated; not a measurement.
{"formula": "Ti3W(PO4)6", "space_group": "R3", "property": "point defect", "of": {"defect": "Ti on W's site"}, "method": {"name": "DD-RSH-CAM supercell at one k-point, with the atoms held where r²SCAN left them after a search in PBEsol, and corrected for its size", "program": "VASP 6.6.1, with our DFT code for the band gap and the permittivities, and pydefect 0.10.1 for the correction"}, "notes": ["Charges from +4 to −2 were calculated, in a supercell of 102 atoms whose images lie 8.8 Å apart. There, at one mean-value k-point, away from Γ, VASP relaxed 25 defect structures with PBEsol, and then, with r²SCAN, the best at each charge that the defect held. A relaxation stops, often at its first step in the second functional, once it is predicted to gain under 4 meV more in the first or 8 meV in the second, and that gain is counted. One that runs out of steps may have up to 50 meV left. The size correction (after Kumagai and Oba) uses a static permittivity of 12.8 to 13.5 by axis.", "VASP then ran DD-RSH-CAM on six of the defect's structures and on the perfect cell, with the atoms held. Those are the states that were stable in r²SCAN or might become so, with any other spin that lay lowest in PBEsol but that neither of the two could hold, and the hybrid hasn't tested any other charge. The valence-band top is the perfect cell's highest level, moved by r²SCAN's step from its k-point to the true top, and the gap of 5.6 eV is DD-RSH-CAM's by our DFT code. These values leave out spin–orbit coupling, which narrows the ground state's gap by 0.09 eV. DD-RSH-CAM's share of exact exchange falls from 100% at short range to 27% at long range, which is the inverse of the crystal's electronic permittivity, and is half way between at 0.4 Å. Where a band edge is made of d levels whose shell isn't full, DD-RSH-CAM's gap can be far too wide: by 1 to 3 eV in the monoxides from MnO to NiO (Liu et al., 2020, J. Phys.: Condens. Matter 32, 015502). In our tests it is 0.7 eV too wide in TiO₂, whose shell is empty, and in LiCoO₂, whose cobalt has no moment, it is 6.5 eV where HSE06 gives 4.2.", "The exact exchange is cut off at 6.9 Å, the radius of a sphere of the supercell's volume, but the nearest images lie only 8.8 Å apart. A bond's or an ion's electrons spread over an Å or two, so they partly exchange with their own copies, which lowers the valence band, and can put a level in DD-RSH-CAM too high in the gap by perhaps 0.2 eV.", "The remaining notes are on the crystal's structure and ground state.", "The gap in r²SCAN is typically 20 to 30% too narrow, by our tests."], "caution": "Some of these results are doubtful; see the notes after them.", "values": {"stable_charges": null, "transition_levels": null}, "structure": {"cell": {"a": 8.517, "c": 21.923}, "sites": [["Ti", "3a", 0, 0, 0], ["Ti", "3a", 0, 0, 0.2187], ["Ti", "3a", 0, 0, 0.5019], ["W", "3a", 0, 0, 0.7184], ["P", "9b", 0.0005, 0.7229, 0.1106], ["P", "9b", 0.0009, 0.2849, 0.6078], ["O", "9b", 0.0159, 0.8235, 0.0522], ["O", "9b", 0.0147, 0.8263, 0.7671], ["O", "9b", 0.0477, 0.2029, 0.5546], ["O", "9b", 0.0569, 0.2095, 0.267], ["O", "9b", 0.1528, 0.4776, 0.6178], ["O", "9b", 0.1607, 0.478, 0.3336], ["O", "9b", 0.1711, 0.7119, 0.1207], ["O", "9b", 0.1809, 0.7215, 0.8319]], "relaxed_in": "r²SCAN", "starting_structure": "a calculated one from the Materials Project"}, "ground_state": {"method": "r²SCAN", "program": "our DFT code", "energy_above_hull_meV_per_atom": 2, "magnetic_order": "none"}, "notes_on_the_results": {"notes": ["Its levels in DD-RSH-CAM aren't settled, since the exact exchange reaches too far for a supercell of this shape.", "Counting from the valence-band top, the study from r²SCAN's energies, in HSE06's gap of 3.9 eV, has (+1/−1) unsettled at 0.68 eV; (−1/−2) at 1.38 eV. That puts (−1/−2) 2.55 eV below HSE06's conduction-band bottom. That study's energy at a charge of −1 isn't plain r²SCAN's, whose self-interaction tends to spread a carrier. The trapped hole's energy is taken from its orbital, as calculated in the same structure without that carrier. Not all of that study's levels are settled.", "These further numbers aren't settled. By DD-RSH-CAM's own states, at +2, +1, 0, −1 and −2, (+1/−1) lies 2.14 eV above the valence-band top, and (−1/−2) lies 2.20 eV above the valence-band top."], "on_the_method": {"known_error": "This sort of defect wasn't checked systematically, but donors' levels deeper than 0.1 eV were 0.4 eV from measured ones on average, and anion vacancies' 0.2 eV."}}, "run_times": {"this_property": ["Our DFT code, r²SCAN DFPT permittivity and Born charges with their ground state (34 atoms, 50 k-points, further k-points of its own for the field's response): 33 s on 16 vCPUs (Intel Xeon).", "Our DFT code, RPA@r²SCAN dielectric matrix at one q-point with its ground state (34 atoms, 1 k-point, 1,915 empty bands, 150 eV screening cutoff): 59 s on 16 vCPUs (Intel Xeon).", "Our DFT code, DD-RSH-CAM single point (34 atoms, 3×3×3 k-mesh): 2.4 min on 16 vCPUs (Intel Xeon).", "Our DFT code, DD-RSH-CAM's screened stand-in single point with band energies (34 atoms, 3×3×3 k-mesh, bands at 3 k-points): 4.7 min on 16 vCPUs (Intel Xeon).", "Our DFT code, r²SCAN single point (34 atoms, 3×3×3 k-mesh): 19 s on 4 vCPUs (AMD EPYC).", "Our DFT code, HSE06 single point with band energies (34 atoms, 3×3×3 k-mesh, bands at 3 k-points): 3.2 min on 16 vCPUs (AMD EPYC).", "Our DFT code, r²SCAN single point with band energies (34 atoms, 50 k-points, bands at 4 k-points): 11 s on 16 vCPUs (AMD EPYC).", "Our DFT code, r²SCAN DFPT Γ-point phonons, permittivity and Born charges with their ground state (34 atoms, 50 k-points, further k-points of its own for the field's response): 2.6 min on 16 vCPUs (AMD EPYC).", "pydefect, finite-size charge corrections, 37 runs: 1 to 6 s each on 4 vCPUs, summing to 92 s.", "Its runs, timed or not, include those on the perfect crystal, and the semilocal search for the defect's structures."]}}